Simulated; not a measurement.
{"formula": "Ca2LaMn2O7", "space_group": "I4/mmm", "property": "orbital make-up of the electronic states", "method": {"name": "r²SCAN+U (U = 1.7 eV on Mn), with Löwdin's projections of the states", "program": "our DFT code", "known_error": "In our tests on eleven compounds of Cr to Ni, VASP's U, which acts on other orbitals than our DFT code's, gave the d states 1 to 9 points more of the valence edge, in one made the lowest empty state another band's, and moved the d states' centre up by up to 0.4 eV and the anion's p down by up to 0.6 in the five where those were compared, while another choice of orbitals often changes a share by 10 to 60% of itself."}, "notes": ["Our DFT code projects the states on free atoms' orbitals, made orthogonal by Löwdin's method, and our own script averages over energy, so counts and shares are approximate.", "A shell's centre is the mean energy of the middle 80% of its filled states, over all its element's atoms, and its marks are the means around their 10% and 90% points. Its count includes its share of the bonds, so a formally empty shell has one too.", "What a shell has below the lowest energy that is counted, as in the 2s bands of N, O and F, is left out, so its count can be short.", "Energies are from the Fermi level, and states are counted down to −12 eV. A shell may have gaps between its marks, so its centre is a mean and needn't be a level. Weight in a distant band can pull a mark far out, and the centre too.", "The U lowers the filled states of the shell that it acts on and raises the empty ones, so these figures depend on its size.", "Densities of states are of both spins, and are converged to about 5%, except beside narrow peaks and in dips. Those at the Fermi level are averaged over about 0.1 eV, so beside a steep edge they take in its tail.", "The rest of the states lies in shells that aren't named, such as most elements' outer s, or in no orbital, as between the atoms. Most metals' empty p shells aren't projected on, so their neighbours' counts and shares take in part of that weight.", "The empty d shell of Ca is projected on for the shares, and not for the counts.", "The d shells of Ca and La are wide enough to take in part of the neighbours' states, so their weight in the filled states and at the Fermi level can be too high.", "The f shell of La is empty in the free atom, so its count is mixed in from other states, and its weight in the filled states and at the Fermi level depends much on the projection.", "The remaining notes are on the crystal's structure and ground state.", "r²SCAN+U can choose the wrong magnetic order, or give one to a crystal that really has none."], "caution": "The crystal's structure or ground state is in some doubt; see the notes after the results.", "values": {"filled_shells": {"La 5d": {"electrons_per_atom": 1.1, "centre_eV": -4.56, "lower_mark_eV": -6.7, "upper_mark_eV": -2.6}, "La 4f": {"electrons_per_atom": 0.2, "centre_eV": -3.53, "lower_mark_eV": -6.2, "upper_mark_eV": -2.2}, "Mn 3d": {"electrons_per_atom": 4.9, "centre_eV": -4.93, "lower_mark_eV": -6.9, "upper_mark_eV": -1.9}, "O 2p": {"electrons_per_atom": 5.1, "centre_eV": -4.01, "lower_mark_eV": -6.5, "upper_mark_eV": -2.3}}, "states_at_the_fermi_level_per_eV_per_atom": 0.066, "mean_states_per_eV_per_atom_in_ranges_from_the_fermi_level": {"−1.5 to 0 eV": 0.053, "−0.3 to 0 eV": 0.062, "0 to 0.3 eV": 0.07, "0 to 1.5 eV": 0.094}, "shares_at_the_fermi_level_percent": {"Mn 3d": 55, "O 2p": 36, "Ca 3d": 1, "the rest": 8}, "states_at_the_fermi_level_per_eV_per_atom_of_its_element": {"Ca 3d": 0.005, "La 5d": 0.003, "La 4f": 0.001, "Mn 3d": 0.22, "O 2p": 0.04}}, "structure": {"cell": {"a": 3.83, "c": 19.325}, "sites": [["Ca", "4e", 0, 0, 0.1851], ["La", "2a", 0, 0, 0], ["Mn", "4e", 0, 0, 0.3975], ["O", "2b", 0, 0, 0.5], ["O", "4e", 0, 0, 0.3007], ["O", "8g", 0, 0.5, 0.097]], "relaxed_in": "r²SCAN+U (U = 1.7 eV on Mn)", "starting_structure": "a calculated one from the Alexandria database"}, "ground_state": {"method": "r²SCAN+U", "program": "our DFT code", "energy_above_hull_meV_per_atom": 13, "magnetic_order": "ferromagnetic", "kind_of_order_is_decided_in_this_method": false}, "notes_on_the_results": {"notes": ["Within 1.5 eV of the Fermi level the density of states, per eV and atom and averaged over about 0.1 eV, is highest (0.15) at +0.80 eV. It stays above half of that from +0.33 to +0.97 eV. Within 1.5 eV of the Fermi level it is lowest (0.014) at the lower end of that range.", "The remaining notes are on the crystal's structure and ground state.", "Another structure of this formula, one from OQMD in space group Cmcm, lies 10 meV per atom below the crystal.", "The magnetic order is undecided, since the lowest states are too close to rank with confidence.", "The Mn ions lie on a symmetry axis and, by a rough count from the net moment, may have their d level partly filled, and no run started from a Jahn–Teller distortion that alternates from ion to ion. So r²SCAN+U could have missed a gap that needs such a distortion, or an order of the orbitals or charges.", "The electrons with a U may settle in several states, and this is the lowest that a search found in this cell.", "The crystal comes out as a metal with its U, which suits insulators: a U favours moments, and an order of charges or orbitals that would open a gap can be missed."]}, "run_times": {"this_property": ["Our DFT code, r²SCAN+U single point with density of states, 2 runs (12 atoms, 10×10×10 k-mesh, 18×18×18 k-mesh for the density of states, spin-polarised): 72 to 82 s each on 16 vCPUs (AMD EPYC).", "Of these, the runs added for the analysis of the shells (methods run: r²SCAN+U) used 22 vCPU-minutes.", "Of these, the runs added for the analysis of the Fermi level (methods run: r²SCAN+U) used 19 vCPU-minutes.", "A calculation may also rest on runs that weren't added for it."]}}